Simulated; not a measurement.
{"formula": "KCdAsCl6", "space_group": "P312", "property": "orbital make-up of the electronic states", "method": {"name": "r²SCAN+rVV10, with Löwdin's projections of the states", "program": "our DFT code", "known_error": "In our tests on 61 crystals, our DFT code and VASP agreed within 0.05 eV on a centre and 1 point on a share nine times in ten, but another choice of orbitals often changes a share by 10 to 60% of itself, and typically moves a centre by 0.1 eV, or by 0.3 for an early metal's d and 0.7 for a metal's p."}, "notes": ["Our DFT code projects the states on free atoms' orbitals, made orthogonal by Löwdin's method, and our own script averages over energy, so counts and shares are approximate.", "A shell's centre is the mean energy of the middle 80% of its filled states, over all its element's atoms, and its marks are the means around their 10% and 90% points. Its count includes its share of the bonds, so a formally empty shell has one too.", "In our tests against measurement (in arXiv:1505.05245 and arXiv:2007.11150), r²SCAN put the d states of Zn and Cd 1.6 to 3.2 eV too high.", "Energies are from the valence-band top, and states are counted down to −17 eV. A shell may have gaps between its marks, so its centre is a mean and needn't be a level. Weight in a distant band can pull a mark far out, and the centre too.", "The shares of the highest filled and the lowest empty state are means over any states that are degenerate with them. Those within 0.3 eV can differ, since a flatter band nearby can outweigh that state.", "The rest of the states lies in shells that aren't named, such as most elements' outer s, or in no orbital, as between the atoms. Most metals' empty p shells aren't projected on, so their neighbours' counts and shares take in part of that weight.", "The remaining notes are on the crystal's structure and ground state.", "The gap of a halide in r²SCAN+rVV10 is typically 25 to 35% too narrow, by our tests."], "values": {"filled_shells": {"K 3p": {"electrons_per_atom": 6.0, "centre_eV": -11.7, "lower_mark_eV": -11.7, "upper_mark_eV": -11.7}, "Cd 4d": {"electrons_per_atom": 10.0, "centre_eV": -6.95, "lower_mark_eV": -7.1, "upper_mark_eV": -6.4}, "As 4s": {"electrons_per_atom": 2.0, "centre_eV": -8.86, "lower_mark_eV": -14.8, "upper_mark_eV": -0.1}, "As 4p": {"electrons_per_atom": 2.2, "centre_eV": null, "lower_mark_eV": null, "upper_mark_eV": -3.6}, "Cl 3p": {"electrons_per_atom": 5.5, "centre_eV": -1.92, "lower_mark_eV": -4.0, "upper_mark_eV": -0.7}}, "shares_within_0.3_eV_of_the_valence_band_top_percent": {"Cl 3p": 79, "As 4s": 19, "the rest": 2}, "shares_within_0.3_eV_of_the_conduction_band_bottom_percent": {"As 4p": 57, "Cl 3p": 29, "the rest": 13}, "shares_of_the_highest_filled_state_percent": {"Cl 3p": 78, "As 4s": 20, "the rest": 1}, "shares_of_the_lowest_empty_state_percent": {"As 4p": 58, "Cl 3p": 29, "the rest": 13}}, "structure": {"cell": {"a": 6.651, "c": 6.63}, "sites": [["K", "1a", 0, 0, 0], ["Cd", "1d", "1/3", "2/3", 0.5], ["As", "1f", "2/3", "1/3", 0.5], ["Cl", "6l", 0.3766, 0.0133, 0.2789]], "relaxed_in": "r²SCAN+rVV10", "starting_structure": "a calculated one from the Alexandria database"}, "ground_state": {"method": "r²SCAN+rVV10", "program": "our DFT code", "energy_above_hull_meV_per_atom": 65, "magnetic_order": "none"}, "notes_on_the_results": {"notes": ["Part of As 4p lies far down, among the s bands, which pull its lower mark down to −14.4 eV, and can pull its centre too, which comes out at −5.10 eV, so neither is given as a value.", "The highest energy at which K 3p holds most of the states is −11.66 eV, and the next band begins 1.90 eV above that."]}, "run_times": {"this_property": ["Our DFT code, r²SCAN+rVV10 single point with density of states (9 atoms, 100 k-points, 900-point k-mesh for the density of states): 30 s on 16 vCPUs (Intel Xeon)."]}}